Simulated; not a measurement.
{"material": "amorphous SiO₂ on InP", "family": "amorphous insulators on silicon, germanium and other cubic channels", "design": {"channel": "InP", "host": "Si", "guest": null, "share": 0.4, "nitrogen": 0}, "what": "one periodic stack of amorphous SiO₂ and InP(001), with two interfaces", "formula": "In48O118P40Si53", "method": "A stack is periodic, with two abrupt interfaces on InP(001), and has no native oxide, interlayer, hydrogen or fixed charge. Both of the channel's faces end in In. The insulator has just enough extra anions to take the electrons of the faces' cut bonds. The insulator was melted and quenched between the faces by the learned potential PET-MAD, with every mass set to 25 u, under restraints that keep the channel whole, its back bonds free of anions, the anions apart and the film unpolarised. Then r²SCAN relaxed it for up to about eight steps at one k-point, with the channel's inner planes held, and lined up the two sides by the potentials at their atoms. The insulator's edges are medians over 6 cells of the glass alone, which PET-MAD quenched and r²SCAN relaxed. They are from PBE0 with 1/ε∞ of exact exchange, in one snapshot of PET-MAD's zero-point and 300 K vibrations. The channel's edges are HSE06's at r²SCAN's lattice, with the valence edge raised as spin–orbit coupling raises r²SCAN's. The code is our DFT code, but for the channel's lattice and spin–orbit shift and the glass's ε∞, which are VASP's.", "check_against_measurements": {"summary": "This method failed its check, against internal photoemission from one group on 12 channels and photoemission from seven groups on silicon. Between channels, a change in the insulator's conduction edge over the channel's valence edge was 0.68 eV off (root mean square), where 0.5 was allowed and predicting no change gives 0.70. A change of insulator was 0.69 eV off for electrons, against 0.64, and 0.87 for holes, against 0.92. Without silica, both were about twice as far off as predicting no change. Against internal photoemission, the conduction edges of insulators other than silica lay 0.5 eV too low on silicon, on average, and 0.5 eV too high on germanium. Barriers for holes were 0.7 eV too high on average, and Al₂O₃'s and HfO₂'s on silicon 0.9 to 2.3 eV too high. Nine of the alloy channels weren't compared, SiGe among them. The channel's gap, which the barrier for electrons subtracts, is unchecked, as are the density, the permittivity and the bonds.", "properties": {}}, "caveats": ["The potential feels no long-range field, and it sets where the ions near the interface end up, and so the interface's dipole. Melting eight pairs again in r²SCAN moved their mean barriers by up to 0.7 eV, and the standard errors leave that out.", "A stack has a gap if r²SCAN gives it over 0.3 eV at its one k-point. The others are averaged in, and the mean is unsound if they are the majority.", "By our own rule, a cell is partly crystallised if its cations' strongest Bragg peak is over half a perfect crystal's. Glassy ones have 0.15 to 0.4 of it, and some lie between.", "The hybrid's gaps of these glasses can miss those of real films by about 2 eV either way. Silica's is 9.9 eV against a measured 8.9 (Afanas'ev and Stesmans, 2000)."], "this_stack": {"electron_barrier_ev": 5.499, "hole_barrier_ev": 3.002, "r2scan_gap_at_one_k_point_ev": 0.043}, "mean_of_all_stacks": {"electron_barrier_ev": 4.368, "hole_barrier_ev": 4.132, "percent_with_a_gap": 70.0}, "partly_crystallised": false, "strongest_bragg_peak_of_the_cations": 0.161, "mean_atom_of_the_channel_faces": {"bonds_to_insulator_anions": 2.125, "bonds_to_insulator_cations": 0.25, "bonds_along_the_face": 0.0, "share_with_under_four_bonds": 0.062}, "largest_force_left_ev_angstrom": 0.362, "quench_ps": 13.8, "structure_from_learned_potential": {"lattice_angstrom": [[11.81, 0.0, 0.0], [0.0, 11.81, 0.0], [0.0, 0.0, 34.474]], "sites_fractional": [["In", 0.9448, 0.9841, 0.4282], ["In", 0.2629, 0.2489, 0.4325], ["In", 0.0153, 0.5115, 0.4341], ["In", 0.2424, 0.7581, 0.4174], ["In", 0.5441, 0.0563, 0.427], ["In", 0.7119, 0.2336, 0.4353], ["In", 0.5232, 0.537, 0.4258], ["In", 0.7405, 0.7456, 0.4223], ["P", 0.135, 0.3808, 0.3898], ["P", 0.3763, 0.1247, 0.3853], ["P", 0.1087, 0.8904, 0.3839], ["P", 0.3785, 0.6368, 0.3803], ["P", 0.6236, 0.3801, 0.3877], ["P", 0.8589, 0.1351, 0.3871], ["P", 0.6196, 0.8873, 0.3842], ["P", 0.8854, 0.6299, 0.3853], ["In", 0.0047, 0.2542, 0.3469], ["In", 0.2499, 0.0027, 0.343], ["In", 0.0017, 0.7525, 0.3416], ["In", 0.2514, 0.5021, 0.3435], ["In", 0.5005, 0.2547, 0.3437], ["In", 0.7502, 0.0025, 0.342], ["In", 0.5056, 0.7591, 0.341], ["In", 0.7553, 0.5019, 0.3449], ["P", 0.125, 0.125, 0.2997], ["P", 0.375, 0.375, 0.2997], ["P", 0.125, 0.625, 0.2997], ["P", 0.375, 0.875, 0.2997], ["P", 0.625, 0.125, 0.2997], ["P", 0.875, 0.375, 0.2997], ["P", 0.625, 0.625, 0.2997], ["P", 0.875, 0.875, 0.2997], ["In", 0.0, 0.0, 0.2569], ["In", 0.25, 0.25, 0.2569], ["In", 0.0, 0.5, 0.2569], ["In", 0.25, 0.75, 0.2569], ["In", 0.5, 0.0, 0.2569], ["In", 0.75, 0.25, 0.2569], ["In", 0.5, 0.5, 0.2569], ["In", 0.75, 0.75, 0.2569], ["P", 0.125, 0.375, 0.2141], ["P", 0.375, 0.125, 0.2141], ["P", 0.125, 0.875, 0.2141], ["P", 0.375, 0.625, 0.2141], ["P", 0.625, 0.375, 0.2141], ["P", 0.875, 0.125, 0.2141], ["P", 0.625, 0.875, 0.2141], ["P", 0.875, 0.625, 0.2141], ["In", 0.0, 0.25, 0.1713], ["In", 0.25, 0.0, 0.1713], ["In", 0.0, 0.75, 0.1713], ["In", 0.25, 0.5, 0.1713], ["In", 0.5, 0.25, 0.1713], ["In", 0.75, 0.0, 0.1713], ["In", 0.5, 0.75, 0.1713], ["In", 0.75, 0.5, 0.1713], ["P", 0.125, 0.125, 0.1285], ["P", 0.375, 0.375, 0.1285], ["P", 0.125, 0.625, 0.1285], ["P", 0.375, 0.875, 0.1285], ["P", 0.625, 0.125, 0.1285], ["P", 0.875, 0.375, 0.1285], ["P", 0.625, 0.625, 0.1285], ["P", 0.875, 0.875, 0.1285], ["In", 0.0124, 0.9956, 0.084], ["In", 0.254, 0.2438, 0.0843], ["In", 0.012, 0.4912, 0.0879], ["In", 0.2537, 0.7452, 0.0831], ["In", 0.495, 0.0025, 0.0862], ["In", 0.7554, 0.2487, 0.0868], ["In", 0.5042, 0.4936, 0.0857], ["In", 0.7483, 0.7511, 0.0912], ["P", 0.1349, 0.3727, 0.0396], ["P", 0.3771, 0.1186, 0.0375], ["P", 0.1421, 0.8764, 0.0371], ["P", 0.3747, 0.6063, 0.0395], ["P", 0.6433, 0.3816, 0.0445], ["P", 0.8894, 0.1323, 0.0446], ["P", 0.6286, 0.8741, 0.0485], ["P", 0.8861, 0.6327, 0.056], ["In", 0.9944, 0.2631, 0.9981], ["In", 0.2831, 0.9772, 0.9881], ["In", 0.9722, 0.7724, 0.0077], ["In", 0.2768, 0.4573, 0.9917], ["In", 0.531, 0.2392, 0.0066], ["In", 0.7674, 0.989, 0.0106], ["In", 0.5244, 0.7314, 0.0101], ["In", 0.7828, 0.5216, 0.0065], ["O", 0.9371, 0.4439, 0.6864], ["O", 0.4856, 0.8127, 0.5682], ["O", 0.9331, 0.2327, 0.6057], ["Si", 0.5512, 0.1994, 0.6458], ["O", 0.2402, 0.0127, 0.4779], ["O", 0.1043, 0.6964, 0.944], ["Si", 0.2008, 0.7094, 0.9093], ["O", 0.705, 0.5943, 0.7356], ["O", 0.3002, 0.4581, 0.933], ["Si", 0.4803, 0.3973, 0.6951], ["O", 0.3943, 0.9401, 0.6312], ["O", 0.9121, 0.6308, 0.9739], ["O", 0.7259, 0.9829, 0.9287], ["O", 0.638, 0.8943, 0.8672], ["O", 0.3953, 0.6087, 0.8073], ["O", 0.7864, 0.8381, 0.5845], ["O", 0.4925, 0.9821, 0.8156], ["Si", 0.1795, 0.2195, 0.5511], ["O", 0.1159, 0.1757, 0.4519], ["O", 0.9511, 0.2508, 0.7232], ["Si", 0.6076, 0.2931, 0.8943], ["Si", 0.4055, 0.2754, 0.5173], ["Si", 0.1596, 0.6486, 0.4935], ["O", 0.5945, 0.4304, 0.5729], ["O", 0.507, 0.925, 0.6976], ["Si", 0.0481, 0.4451, 0.5337], ["O", 0.6707, 0.1356, 0.6413], ["O", 0.2994, 0.0257, 0.7746], ["O", 0.6119, 0.7273, 0.6848], ["O", 0.4396, 0.3559, 0.9734], ["O", 0.1267, 0.8976, 0.7536], ["O", 0.9938, 0.9123, 0.5645], ["Si", 0.8625, 0.3326, 0.6983], ["O", 0.2746, 0.6053, 0.5155], ["Si", 0.7314, 0.268, 0.8126], ["Si", 0.866, 0.8854, 0.6845], ["Si", 0.8232, 0.6717, 0.8836], ["O", 0.6799, 0.3634, 0.9284], ["O", 0.7747, 0.2807, 0.4862], ["O", 0.9364, 0.9704, 0.7918], ["Si", 0.6127, 0.6202, 0.9342], ["Si", 0.131, 0.5108, 0.8508], ["O", 0.4535, 0.1237, 0.6682], ["O", 0.6891, 0.2915, 0.8581], ["O", 0.0199, 0.5979, 0.6398], ["Si", 0.3377, 0.4872, 0.7963], ["O", 0.0573, 0.48, 0.9463], ["O", 0.6819, 0.6386, 0.5657], ["Si", 0.6008, 0.899, 0.8217], ["O", 0.0198, 0.9851, 0.4791], ["O", 0.6281, 0.8926, 0.5053], ["O", 0.5374, 0.2547, 0.5301], ["Si", 0.048, 0.4835, 0.6633], ["O", 0.8165, 0.2623, 0.6616], ["Si", 0.5378, 0.3591, 0.7789], ["O", 0.1221, 0.1039, 0.7343], ["O", 0.0742, 0.5233, 0.5706], ["O", 0.653, 0.6195, 0.9799], ["O", 0.8043, 0.7571, 0.5158], ["O", 0.6203, 0.4675, 0.7811], ["O", 0.4864, 0.3358, 0.7369], ["O", 0.133, 0.3394, 0.5344], ["O", 0.4915, 0.6911, 0.7454], ["Si", 0.1182, 0.0774, 0.4845], ["O", 0.8058, 0.1863, 0.9396], ["O", 0.8046, 0.1509, 0.8106], ["O", 0.2139, 0.8909, 0.5428], ["O", 0.7123, 0.6083, 0.9028], ["O", 0.7248, 0.2536, 0.5825], ["O", 0.2906, 0.4844, 0.7523], ["O", 0.2896, 0.9881, 0.8487], ["Si", 0.7675, 0.8844, 0.5023], ["O", 0.8171, 0.9824, 0.5297], ["O", 0.8631, 0.462, 0.455], ["O", 0.5046, 0.5784, 0.5239], ["O", 0.6188, 0.6595, 0.448], ["Si", 0.0012, 0.6035, 0.9402], ["O", 0.1913, 0.835, 0.8914], ["Si", 0.0255, 0.6303, 0.5947], ["Si", 0.3588, 0.9538, 0.8085], ["O", 0.5081, 0.2374, 0.603], ["O", 0.9217, 0.8645, 0.7259], ["O", 0.1098, 0.1228, 0.5283], ["O", 0.8686, 0.5556, 0.773], ["O", 0.0298, 0.5616, 0.8254], ["O", 0.4087, 0.8877, 0.9], ["O", 0.2324, 0.4669, 0.8247], ["Si", 0.9952, 0.8706, 0.7654], ["O", 0.6415, 0.1071, 0.9836], ["O", 0.1357, 0.6451, 0.4456], ["Si", 0.6227, 0.5326, 0.5432], ["O", 0.107, 0.7399, 0.5901], ["O", 0.849, 0.3711, 0.9802], ["O", 0.984, 0.7499, 0.7876], ["Si", 0.2405, 0.4269, 0.7128], ["O", 0.5342, 0.0046, 0.5685], ["Si", 0.8243, 0.0164, 0.8138], ["O", 0.8182, 0.7995, 0.9004], ["Si", 0.792, 0.7185, 0.5617], ["O", 0.5245, 0.526, 0.6957], ["O", 0.9311, 0.8817, 0.6465], ["O", 0.4168, 0.9256, 0.5051], ["Si", 0.6133, 0.8606, 0.677], ["Si", 0.079, 0.2147, 0.7111], ["O", 0.7345, 0.9095, 0.692], ["Si", 0.0551, 0.2499, 0.625], ["Si", 0.5004, 0.9104, 0.6026], ["Si", 0.9288, 0.632, 0.8043], ["O", 0.6083, 0.2475, 0.7922], ["O", 0.1524, 0.5134, 0.6925], ["O", 0.0804, 0.5239, 0.4956], ["O", 0.564, 0.7709, 0.8108], ["Si", 0.2813, 0.9409, 0.8925], ["O", 0.3697, 0.4047, 0.5279], ["O", 0.5955, 0.1638, 0.9112], ["O", 0.3258, 0.7004, 0.9296], ["O", 0.7652, 0.3848, 0.7257], ["O", 0.3461, 0.3999, 0.6842], ["O", 0.7998, 0.3742, 0.7972], ["O", 0.0769, 0.1822, 0.6656], ["O", 0.2536, 0.0164, 0.9307], ["Si", 0.5963, 0.2916, 0.572], ["O", 0.9011, 0.3656, 0.9064], ["O", 0.9377, 0.6113, 0.8992], ["O", 0.3561, 0.8206, 0.7954], ["O", 0.4133, 0.8506, 0.9773], ["O", 0.8331, 0.668, 0.8374], ["O", 0.8033, 0.8903, 0.4558], ["O", 0.0976, 0.4001, 0.8768], ["Si", 0.2818, 0.9024, 0.5019], ["Si", 0.6902, 0.1101, 0.9392], ["Si", 0.7963, 0.188, 0.6186], ["O", 0.0847, 0.382, 0.6345], ["Si", 0.7573, 0.9162, 0.8886], ["O", 0.2619, 0.7888, 0.4761], ["O", 0.5119, 0.5321, 0.9288], ["Si", 0.7536, 0.4776, 0.762], ["O", 0.5576, 0.321, 0.6677], ["O", 0.1703, 0.3124, 0.7223], ["Si", 0.4518, 0.7208, 0.7886], ["O", 0.9176, 0.4086, 0.528], ["O", 0.901, 0.6505, 0.5765], ["O", 0.8309, 0.0552, 0.6026], ["O", 0.0786, 0.7378, 0.5168], ["O", 0.8379, 0.9899, 0.8606], ["O", 0.551, 0.7446, 0.9333], ["O", 0.2898, 0.9863, 0.7003], ["Si", 0.407, 0.9962, 0.675], ["Si", 0.8169, 0.4085, 0.4954], ["O", 0.428, 0.3879, 0.8059], ["O", 0.3913, 0.5057, 0.4611], ["O", 0.7106, 0.4849, 0.5107], ["O", 0.7117, 0.9471, 0.799], ["O", 0.4802, 0.3434, 0.8953], ["Si", 0.0368, 0.3705, 0.917], ["Si", 0.587, 0.6303, 0.717], ["Si", 0.4315, 0.4209, 0.9307], ["Si", 0.8093, 0.3245, 0.9374], ["Si", 0.2107, 0.0019, 0.7393], ["Si", 0.8626, 0.9525, 0.5747], ["O", 0.3938, 0.2467, 0.4713], ["O", 0.1557, 0.2071, 0.5964], ["O", 0.8816, 0.8947, 0.9836], ["O", 0.3127, 0.2017, 0.5415], ["Si", 0.0952, 0.826, 0.5538], ["O", 0.6037, 0.8803, 0.6309], ["Si", 0.424, 0.7961, 0.9334], ["O", 0.1778, 0.6121, 0.8787], ["Si", 0.3862, 0.5262, 0.5072], ["Si", 0.5213, 0.9068, 0.5344], ["O", 0.0672, 0.2632, 0.9441]]}, "structure_after_r2scan": {"lattice_angstrom": [[11.81, 0.0, 0.0], [0.0, 11.81, 0.0], [0.0, 0.0, 34.474]], "sites_fractional": [["In", 0.9324, 0.9724, 0.4275], ["In", 0.2467, 0.245, 0.4309], ["In", 0.0006, 0.5083, 0.4338], ["In", 0.2337, 0.7545, 0.4178], ["In", 0.5051, 0.104, 0.4516], ["In", 0.7525, 0.2631, 0.4295], ["In", 0.511, 0.5327, 0.4249], ["In", 0.7193, 0.7505, 0.4194], ["P", 0.1258, 0.3816, 0.389], ["P", 0.3719, 0.1246, 0.3856], ["P", 0.1023, 0.8881, 0.3842], ["P", 0.3733, 0.6382, 0.38], ["P", 0.6181, 0.3787, 0.3865], ["P", 0.8601, 0.1288, 0.3851], ["P", 0.5989, 0.8984, 0.3854], ["P", 0.8751, 0.6302, 0.3867], ["In", 0.0032, 0.2514, 0.3455], ["In", 0.2471, 0.9987, 0.3434], ["In", 0.9978, 0.7479, 0.3418], ["In", 0.2494, 0.4998, 0.3434], ["In", 0.4984, 0.2483, 0.3434], ["In", 0.7403, 0.9948, 0.3427], ["In", 0.5069, 0.7586, 0.3413], ["In", 0.7516, 0.5007, 0.3442], ["P", 0.125, 0.125, 0.2997], ["P", 0.375, 0.375, 0.2997], ["P", 0.125, 0.625, 0.2997], ["P", 0.375, 0.875, 0.2997], ["P", 0.625, 0.125, 0.2997], ["P", 0.875, 0.375, 0.2997], ["P", 0.625, 0.625, 0.2997], ["P", 0.875, 0.875, 0.2997], ["In", 0.0, 0.0, 0.2569], ["In", 0.25, 0.25, 0.2569], ["In", 0.0, 0.5, 0.2569], ["In", 0.25, 0.75, 0.2569], ["In", 0.5, 0.0, 0.2569], ["In", 0.75, 0.25, 0.2569], ["In", 0.5, 0.5, 0.2569], ["In", 0.75, 0.75, 0.2569], ["P", 0.125, 0.375, 0.2141], ["P", 0.375, 0.125, 0.2141], ["P", 0.125, 0.875, 0.2141], ["P", 0.375, 0.625, 0.2141], ["P", 0.625, 0.375, 0.2141], ["P", 0.875, 0.125, 0.2141], ["P", 0.625, 0.875, 0.2141], ["P", 0.875, 0.625, 0.2141], ["In", 0.0, 0.25, 0.1713], ["In", 0.25, 0.0, 0.1713], ["In", 0.0, 0.75, 0.1713], ["In", 0.25, 0.5, 0.1713], ["In", 0.5, 0.25, 0.1713], ["In", 0.75, 0.0, 0.1713], ["In", 0.5, 0.75, 0.1713], ["In", 0.75, 0.5, 0.1713], ["P", 0.125, 0.125, 0.1285], ["P", 0.375, 0.375, 0.1285], ["P", 0.125, 0.625, 0.1285], ["P", 0.375, 0.875, 0.1285], ["P", 0.625, 0.125, 0.1285], ["P", 0.875, 0.375, 0.1285], ["P", 0.625, 0.625, 0.1285], ["P", 0.875, 0.875, 0.1285], ["In", 0.0122, 0.9936, 0.0837], ["In", 0.2537, 0.2432, 0.084], ["In", 0.0121, 0.4904, 0.0877], ["In", 0.2531, 0.7454, 0.0827], ["In", 0.4952, 0.0009, 0.0856], ["In", 0.7553, 0.2477, 0.0867], ["In", 0.5027, 0.4944, 0.0854], ["In", 0.7486, 0.7501, 0.0905], ["P", 0.1305, 0.3699, 0.039], ["P", 0.3721, 0.1136, 0.0371], ["P", 0.1362, 0.8712, 0.036], ["P", 0.3725, 0.6055, 0.0386], ["P", 0.6389, 0.3774, 0.0444], ["P", 0.8863, 0.128, 0.0442], ["P", 0.6262, 0.8696, 0.0469], ["P", 0.8823, 0.6268, 0.0549], ["In", 0.9888, 0.259, 0.9975], ["In", 0.2726, 0.975, 0.9869], ["In", 0.967, 0.7632, 0.0056], ["In", 0.2731, 0.457, 0.9922], ["In", 0.5256, 0.235, 0.0068], ["In", 0.7666, 0.9838, 0.0092], ["In", 0.5194, 0.7306, 0.0072], ["In", 0.7742, 0.5144, 0.0056], ["O", 0.9204, 0.4272, 0.6849], ["O", 0.4642, 0.7982, 0.5654], ["O", 0.9168, 0.2198, 0.607], ["Si", 0.5334, 0.1836, 0.6452], ["O", 0.2248, 0.0022, 0.4771], ["O", 0.0839, 0.6876, 0.9437], ["Si", 0.1821, 0.7007, 0.9095], ["O", 0.6838, 0.5777, 0.7351], ["O", 0.287, 0.4456, 0.9331], ["Si", 0.4581, 0.3758, 0.6961], ["O", 0.3742, 0.9216, 0.6295], ["O", 0.8921, 0.6233, 0.9719], ["O", 0.7112, 0.9694, 0.9295], ["O", 0.6209, 0.8816, 0.8679], ["O", 0.3814, 0.5933, 0.8074], ["O", 0.7701, 0.8254, 0.5827], ["O", 0.4763, 0.9676, 0.8151], ["Si", 0.1633, 0.208, 0.5515], ["O", 0.1036, 0.1688, 0.4514], ["O", 0.9317, 0.2349, 0.723], ["Si", 0.5935, 0.2788, 0.8947], ["Si", 0.3898, 0.2594, 0.5198], ["Si", 0.1514, 0.6402, 0.4924], ["O", 0.5867, 0.4128, 0.5688], ["O", 0.4868, 0.9045, 0.6956], ["Si", 0.0388, 0.4363, 0.533], ["O", 0.656, 0.1222, 0.6414], ["O", 0.2849, 0.0097, 0.773], ["O", 0.5846, 0.7022, 0.6825], ["O", 0.4313, 0.3501, 0.9739], ["O", 0.1092, 0.8834, 0.753], ["O", 0.9801, 0.8995, 0.564], ["Si", 0.8454, 0.3183, 0.6984], ["O", 0.2663, 0.5889, 0.5122], ["Si", 0.7123, 0.2518, 0.8127], ["Si", 0.8453, 0.8605, 0.6841], ["Si", 0.8057, 0.6607, 0.8823], ["O", 0.6662, 0.3489, 0.9288], ["O", 0.7539, 0.2624, 0.4884], ["O", 0.92, 0.9558, 0.7921], ["Si", 0.5972, 0.6085, 0.9336], ["Si", 0.1129, 0.5027, 0.8502], ["O", 0.4373, 0.1037, 0.6657], ["O", 0.675, 0.2762, 0.8584], ["O", 0.0027, 0.5839, 0.6389], ["Si", 0.3204, 0.4744, 0.7961], ["O", 0.0389, 0.471, 0.9456], ["O", 0.6697, 0.6242, 0.5633], ["Si", 0.5841, 0.8845, 0.8223], ["O", 0.0046, 0.9784, 0.4787], ["O", 0.6144, 0.8787, 0.5052], ["O", 0.5226, 0.2337, 0.5295], ["Si", 0.0317, 0.4703, 0.6626], ["O", 0.799, 0.2482, 0.6608], ["Si", 0.5162, 0.3398, 0.779], ["O", 0.1063, 0.09, 0.7344], ["O", 0.0639, 0.5148, 0.5697], ["O", 0.6411, 0.6071, 0.9787], ["O", 0.7928, 0.7459, 0.5143], ["O", 0.5982, 0.449, 0.7793], ["O", 0.4655, 0.3106, 0.7372], ["O", 0.1233, 0.33, 0.5344], ["O", 0.4744, 0.6781, 0.7456], ["Si", 0.104, 0.0691, 0.4836], ["O", 0.7936, 0.1728, 0.9388], ["O", 0.7868, 0.1363, 0.8094], ["O", 0.2014, 0.8828, 0.543], ["O", 0.6937, 0.5989, 0.901], ["O", 0.7124, 0.2349, 0.5813], ["O", 0.2748, 0.4724, 0.7517], ["O", 0.2727, 0.9752, 0.8473], ["Si", 0.7537, 0.8733, 0.5016], ["O", 0.8034, 0.9711, 0.5291], ["O", 0.8573, 0.4158, 0.4521], ["O", 0.4964, 0.5598, 0.5197], ["O", 0.6161, 0.6471, 0.4475], ["Si", 0.9819, 0.5935, 0.9389], ["O", 0.1736, 0.826, 0.8916], ["Si", 0.012, 0.62, 0.5942], ["Si", 0.3427, 0.9394, 0.8077], ["O", 0.4959, 0.2243, 0.6019], ["O", 0.9034, 0.8568, 0.7253], ["O", 0.095, 0.1141, 0.5274], ["O", 0.848, 0.5397, 0.7728], ["O", 0.0112, 0.5516, 0.8246], ["O", 0.3917, 0.8717, 0.8982], ["O", 0.2138, 0.4589, 0.824], ["Si", 0.9774, 0.8576, 0.7647], ["O", 0.6329, 0.0994, 0.9842], ["O", 0.1273, 0.6376, 0.4448], ["Si", 0.6141, 0.518, 0.5402], ["O", 0.0951, 0.7287, 0.5902], ["O", 0.8369, 0.3584, 0.98], ["O", 0.9642, 0.7351, 0.7853], ["Si", 0.2213, 0.4125, 0.7133], ["O", 0.5215, 0.9884, 0.5691], ["Si", 0.8073, 0.0021, 0.8138], ["O", 0.8032, 0.7877, 0.8998], ["Si", 0.7791, 0.706, 0.56], ["O", 0.4997, 0.5047, 0.6982], ["O", 0.9094, 0.8503, 0.6461], ["O", 0.4041, 0.9256, 0.5046], ["Si", 0.5908, 0.8355, 0.6754], ["Si", 0.0613, 0.201, 0.7122], ["O", 0.7131, 0.8804, 0.691], ["Si", 0.0404, 0.2369, 0.6258], ["Si", 0.481, 0.8912, 0.6014], ["Si", 0.9091, 0.6192, 0.8031], ["O", 0.5876, 0.2305, 0.7935], ["O", 0.1354, 0.4992, 0.6919], ["O", 0.0671, 0.5152, 0.4945], ["O", 0.5474, 0.7561, 0.8116], ["Si", 0.266, 0.9302, 0.8913], ["O", 0.3578, 0.3898, 0.5274], ["O", 0.5814, 0.1497, 0.9116], ["O", 0.3053, 0.6912, 0.9311], ["O", 0.7469, 0.3702, 0.7247], ["O", 0.3243, 0.3777, 0.6846], ["O", 0.7772, 0.3593, 0.7965], ["O", 0.062, 0.1713, 0.6663], ["O", 0.2436, 0.0085, 0.9292], ["Si", 0.5852, 0.2745, 0.5707], ["O", 0.8863, 0.3531, 0.906], ["O", 0.9196, 0.5988, 0.8977], ["O", 0.3396, 0.8057, 0.7954], ["O", 0.3989, 0.8461, 0.9764], ["O", 0.8143, 0.6578, 0.8361], ["O", 0.7902, 0.8836, 0.4554], ["O", 0.0813, 0.3919, 0.8761], ["Si", 0.2693, 0.8951, 0.5021], ["Si", 0.6773, 0.0977, 0.9394], ["Si", 0.7806, 0.1713, 0.6182], ["O", 0.0685, 0.3698, 0.6333], ["Si", 0.741, 0.9044, 0.8888], ["O", 0.253, 0.7788, 0.4772], ["O", 0.4972, 0.5208, 0.9272], ["Si", 0.7329, 0.4617, 0.7615], ["O", 0.537, 0.3034, 0.6677], ["O", 0.1476, 0.3015, 0.7242], ["Si", 0.4357, 0.7067, 0.7891], ["O", 0.9087, 0.3959, 0.5276], ["O", 0.8891, 0.6397, 0.5748], ["O", 0.8194, 0.0399, 0.6029], ["O", 0.0702, 0.727, 0.5166], ["O", 0.82, 0.9793, 0.8607], ["O", 0.5322, 0.7324, 0.9351], ["O", 0.271, 0.971, 0.6989], ["Si", 0.3878, 0.9771, 0.6735], ["Si", 0.8067, 0.3875, 0.4963], ["O", 0.407, 0.3717, 0.8056], ["O", 0.3822, 0.4778, 0.4589], ["O", 0.7061, 0.475, 0.5079], ["O", 0.6956, 0.931, 0.7995], ["O", 0.4662, 0.3291, 0.8955], ["Si", 0.0221, 0.3609, 0.9163], ["Si", 0.5642, 0.6115, 0.7172], ["Si", 0.4184, 0.4089, 0.9304], ["Si", 0.7963, 0.3109, 0.9375], ["Si", 0.1938, 0.9863, 0.7385], ["Si", 0.8483, 0.9383, 0.5736], ["O", 0.3762, 0.2236, 0.4736], ["O", 0.1369, 0.1925, 0.5964], ["O", 0.8838, 0.8923, 0.9826], ["O", 0.2976, 0.1879, 0.544], ["Si", 0.0838, 0.8152, 0.5539], ["O", 0.5834, 0.8566, 0.6293], ["Si", 0.4054, 0.786, 0.9335], ["O", 0.159, 0.6035, 0.8787], ["Si", 0.376, 0.508, 0.5046], ["Si", 0.5072, 0.8949, 0.5339], ["O", 0.0567, 0.2543, 0.9429]]}, "definitions": "The barrier for holes is the channel's valence edge less the insulator's, and that for electrons is the insulator's conduction edge less the channel's. By our own rule, the glass's valence edge passes over one filled level for every 20 anions, which in oxides usually puts it 0.2 to 0.7 eV under the highest, and with nitrogen can put it further. Its conduction edge passes over up to as many empty levels that are spread over fewer than ten atoms.", "run_times": ["r²SCAN and HSE06 on the channel's crystal in our DFT code (8 atoms): 28 s on 16 vCPUs (AMD EPYC).", "melt, quench and vibrations of the glass with PET-MAD, 6 runs (117 atoms): 2,438 to 2,602 s each on 4 vCPUs (AMD EPYC).", "r²SCAN relaxation of the glass in our DFT code, 6 runs (117 atoms): 114 to 294 s each on 16 vCPUs (AMD EPYC, Intel Xeon).", "levels of the glass in our DFT code, once with HSE06 and twice with dielectric-dependent PBE0, 6 runs (117 atoms): 205 to 374 s each on 16 vCPUs (AMD EPYC, Intel Xeon).", "melt and quench of the insulator on the channel with PET-MAD, 10 runs (259 atoms): 637 to 1,427 s each on 16 vCPUs (AMD EPYC, Intel Xeon).", "r²SCAN relaxation of the stack in our DFT code, 10 runs (259 atoms): 169 to 756 s each on 16 vCPUs (AMD EPYC, Intel Xeon)."]}